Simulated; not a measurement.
{"formula": "BaCo(SeO4)2", "space_group": "R-3", "property": "infrared spectrum", "method": {"name": "r²SCAN+U (U = 2.3 eV on Co), from the harmonic vibrations at Γ and the Born charges, with those charges from Berry phases, and with the electronic permittivity in HSE06", "program": "dft", "known_error": "In our tests of r²SCAN on 200 measured infrared and Raman lines of 41 crystals, half of the frequencies were within 1.6% and nine in ten within 7%, soft ones worst, but no intensity was compared with a measurement; none of those tests was on a magnet."}, "notes": ["In our tests HSE06's electronic permittivity was 5% below the measured one in MnO, and 7 to 25% below PBEsol+U's in four oxides.", "By symmetry, the optical modes are 5Ag + 5Eg, seen in Raman spectra alone; and 6Au + 6Eu, seen in infrared spectra alone.", "Only a few kinds of bond are examined in naming a mode's motion, so it may also stretch others.", "The lines are at their harmonic, transverse frequencies. Stability away from Γ wasn't calculated. Intensities are areas, averaged over directions and for a mole of the formula as it's written. A relative one has the largest as 100, and is null where symmetry forbids the line. Brackets give the direction of the field that is absorbed. Only the main shares of the kinetic energy are given.", "The remaining notes are on the crystal's structure and ground state.", "In our tests on oxides, the gap in r²SCAN with a U missed measured ones by 0.5 eV on average, and was about as often too wide as too narrow.", "r²SCAN+U can choose the wrong magnetic order, or give one to a crystal that really has none."], "caution": "The crystal's structure or ground state is in some doubt; see the notes after the results.", "structure": {"cell": {"a": 5.044, "c": 22.471}, "sites": [["Ba", "3a", 0, 0, 0], ["Co", "3b", 0, 0, 0.5], ["Se", "6c", 0, 0, 0.2415], ["O", "6c", 0, 0, 0.315], ["O", "18f", 0.0143, 0.3562, 0.8881]], "relaxed_in": "r²SCAN+U (U = 2.3 eV on Co)", "starting_structure": "a calculated one from the Alexandria database"}, "values": {"infrared_active_lines": 12, "strongest_line_cm-1": 842, "its_intensity_km_per_mol": 1950, "total_intensity_km_per_mol": 5000, "highest_polar_longitudinal_frequency_cm-1": 902, "lines": [{"frequency_cm-1": 87, "symmetry": "Eu (⊥ c)", "relative_intensity": 5, "raman_active": false, "kinetic_energy": "Ba 65%, O 16%"}, {"frequency_cm-1": 95, "symmetry": "Au (∥ c)", "relative_intensity": 6, "raman_active": false, "kinetic_energy": "Ba 70%"}, {"frequency_cm-1": 123, "symmetry": "Eg", "relative_intensity": null, "raman_active": true, "kinetic_energy": "Se 53%, O 47%", "motion": "shifts SeO₄ groups"}, {"frequency_cm-1": 127, "symmetry": "Eu (⊥ c)", "relative_intensity": 4, "raman_active": false, "kinetic_energy": "O 89%", "motion": "turns SeO₄ groups"}, {"frequency_cm-1": 146, "symmetry": "Ag", "relative_intensity": null, "raman_active": true, "kinetic_energy": "Se 64%, O 36%", "motion": "shifts SeO₄ groups"}, {"frequency_cm-1": 186, "symmetry": "Au (∥ c)", "relative_intensity": 3, "raman_active": false, "kinetic_energy": "Co 58%, O 38%"}, {"frequency_cm-1": 192, "symmetry": "Eg", "relative_intensity": null, "raman_active": true, "kinetic_energy": "O 95%", "motion": "turns SeO₄ groups"}, {"frequency_cm-1": 219, "symmetry": "Eu (⊥ c)", "relative_intensity": 19, "raman_active": false, "kinetic_energy": "Co 70%, O 20%"}, {"frequency_cm-1": 282, "symmetry": "Au (∥ c)", "relative_intensity": 0, "raman_active": false, "kinetic_energy": "O 62%, Co 27%", "motion": "turns SeO₄ groups"}, {"frequency_cm-1": 286, "symmetry": "Ag", "relative_intensity": null, "raman_active": true, "kinetic_energy": "O 95%", "motion": "turns SeO₄ groups"}, {"frequency_cm-1": 342, "symmetry": "Eu (⊥ c)", "relative_intensity": 8, "raman_active": false, "kinetic_energy": "O 91%", "motion": "bends SeO₄ groups"}, {"frequency_cm-1": 363, "symmetry": "Eg", "relative_intensity": null, "raman_active": true, "kinetic_energy": "O 97%", "motion": "bends SeO₄ groups"}, {"frequency_cm-1": 396, "symmetry": "Au (∥ c)", "relative_intensity": 26, "raman_active": false, "kinetic_energy": "O 78%, Se 19%", "motion": "bends SeO₄ groups"}, {"frequency_cm-1": 433, "symmetry": "Ag", "relative_intensity": null, "raman_active": true, "kinetic_energy": "O 91%", "motion": "bends SeO₄ groups"}, {"frequency_cm-1": 438, "symmetry": "Eg", "relative_intensity": null, "raman_active": true, "kinetic_energy": "O 81%, Se 19%", "motion": "bends SeO₄ groups"}, {"frequency_cm-1": 443, "symmetry": "Eu (⊥ c)", "relative_intensity": 40, "raman_active": false, "kinetic_energy": "O 77%, Se 20%", "motion": "bends SeO₄ groups"}, {"frequency_cm-1": 819, "symmetry": "Au (∥ c)", "relative_intensity": 18, "raman_active": false, "kinetic_energy": "O 94%", "motion": "stretches Se–O"}, {"frequency_cm-1": 826, "symmetry": "Ag", "relative_intensity": null, "raman_active": true, "kinetic_energy": "O 100%", "motion": "stretches Se–O symmetrically"}, {"frequency_cm-1": 831, "symmetry": "Eg", "relative_intensity": null, "raman_active": true, "kinetic_energy": "O 79%, Se 21%", "motion": "stretches Se–O antisymmetrically"}, {"frequency_cm-1": 839, "symmetry": "Au (∥ c)", "relative_intensity": 29, "raman_active": false, "kinetic_energy": "O 86%", "motion": "stretches Se–O"}, {"frequency_cm-1": 842, "symmetry": "Eu (⊥ c)", "relative_intensity": 100, "raman_active": false, "kinetic_energy": "O 80%, Se 20%", "motion": "stretches Se–O antisymmetrically"}, {"frequency_cm-1": 885, "symmetry": "Ag", "relative_intensity": null, "raman_active": true, "kinetic_energy": "O 78%, Se 22%", "motion": "stretches Se–O antisymmetrically"}]}, "ground_state": {"method": "r²SCAN+U", "program": "dft", "energy_above_hull_meV_per_atom": 23, "magnetic_order": "ferromagnetic", "kind_of_order_is_decided_in_this_method": false}, "notes_on_the_results": {"notes": ["The Born charges, as means over directions and each element's atoms, are 2.71 for Ba, 2.47 for Co, 3.43 for Se and −1.51 for O. A line's dipole needn't follow from the mean Born charges, since their principal values run from −2.21 to −0.97 for O.", "The remaining notes are on the crystal's structure and ground state.", "The magnetic order is undecided, since the lowest states are too close to rank with confidence."]}, "run_times": {"this_property": ["r²SCAN+U finite-difference Γ-point phonons with their ground state (12 atoms, 64 k-points, spin-polarised): 2.4 min on 16 vCPUs (Intel Xeon).", "r²SCAN+U single point with Berry-phase polarisation (12 atoms, 5×5×5 k-mesh, spin-polarised): 19 s on 4 vCPUs (Intel Xeon).", "r²SCAN+U single point with Berry-phase polarisation, 12 runs (12 atoms, 5×5×5 k-mesh, spin-polarised): 14 to 38 s each on 16 vCPUs, summing to 5.0 min.", "HSE06 single point (12 atoms, 25 k-points, spin-polarised): 83 s on 16 vCPUs (Intel Xeon).", "HSE06 DFPT permittivity and Born charges with their ground state (12 atoms, 25 k-points, further k-points of its own for the field's response, spin-polarised): 2.2 min on 16 vCPUs (Intel Xeon).", "Together these used 2.9 vCPU-hours."]}}